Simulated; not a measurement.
{"layers_of": "Me-amd", "formula": "C4H9N2", "series": "Only the coverage changes.", "abbreviations": {"Me-amd": "N,N'-dimethylacetamidinate, C4H9N2"}, "face": "Rh(111)", "about": "Part of a network of reactions for the thermal atomic layer deposition of Rh on itself. The slab was cut from the crystal at rev-vdW-DF2's lattice (a = 3.811 Å), and is 6.6 Å thick, with its lowest 50% of atoms held. In rev-vdW-DF2's tests of this slab with Cl, CO and an adatom, a finer k-mesh than the energies' moved an energy of adsorption by up to 0.01 eV (0.6%), a wider cell (where the site was the same) by 0.04 eV (2.1%), and more held layers by 0.06 eV (3.0%), where the percentages are of those energies' mean size. The clean slab has no moment in rev-vdW-DF2, but r²SCAN+rVV10 has a magnetic state that is 3 meV an atom lower, which isn't used.", "method": "Plane-wave PAW DFT in our DFT code. rev-vdW-DF2 made the structures and vibrations, from starts that learned potentials proposed, and r²SCAN+rVV10, optB88-vdW and RPBE are single points on those structures. optB88-vdW is close kin to rev-vdW-DF2, so their agreement shows little. RPBE has no dispersion, so it binds large fragments too weakly, to the slab and to each other. A star marks what is adsorbed. Energies are electronic, with no zero-point energy unless they say so. PET-MAD ran with D3 dispersion. The slab is Rh100, with its lowest 50 atoms held, in a cell of 1.57 nm² by 25 Å, with a dipole correction. Its k-mesh is 2×2 shifted for structures and 3×3 for energies, which are extrapolated from a Gaussian smearing of 0.2 eV. Each energy had a search for lower electronic states. rev-vdW-DF2's also tested for a magnet, and the other methods have spin only where it found one. Each layer is the lowest that was found with every copy whole and touching the slab, and with no atom of the slab over about 1.8 Å from its site. It has to repeat with the cell, so an order that doesn't fit is missed. Copies may not come within bonding distance, of about 1.25 single bonds, except by metal, Si or B atoms, or as bare P. Nothing here tests a layer against breaking up, or against a compound of the film. The cell holds only a few copies, and some counts can't pack evenly in it. So where the binding jumps, and by how much, depends on the cell as well as on the ligand. ", "known_errors": ["Against 9 binding energies of H, O and small molecules on Ru, Rh and Ir, derived from measurements, the mean absolute error was 0.33 eV (29% of the mean size) in rev-vdW-DF2, 0.49 (43%) in r²SCAN+rVV10, 0.33 (29%) in optB88-vdW and 0.29 (25%) in RPBE. In rev-vdW-DF2, all of them were too strong. RPBE's error is mostly that of NH₃ and two alkanes, which it binds too weakly or not at all. In rev-vdW-DF2, 7 differences between them of over 0.2 eV (0.61 on average) were 25% off, and 100% had the right sign. So rev-vdW-DF2 missed our pass mark (0.2 eV and 25%, with differences under 50% off and 85% right in sign). Trends between faces are barely tested. No measured case had a halogen, a precursor or a large ligand, or was on Mo or a compound.", "Against the 7 densest layers seen in vacuum on Ru and Rh, the mean absolute error was 0.10 of a layer (17% of the mean size) in rev-vdW-DF2, 0.14 (23%) in r²SCAN+rVV10, 0.10 (17%) in optB88-vdW and 0.08 (14%) in RPBE. Ours end where one more molecule binds by under 30 kT, partly at assumed temperatures, and Cl's and Br's were 56% and 31% too dense in rev-vdW-DF2, though slow sticking may limit the measured ones. Against 2 measured falls of binding with coverage on Ru, the mean absolute error was 0.18 eV (41% of the mean size) in rev-vdW-DF2, 0.15 (34%) in r²SCAN+rVV10, 0.18 (40%) in optB88-vdW and 0.07 (16%) in RPBE. So rev-vdW-DF2 met our pass mark (20% in the layers, and 0.2 eV and 50% in the falls). No measured case was of a large ligand, or on Mo or a compound.", "For 42 random fragments and faces, a search twice as long from another seed differed by 0.010 eV a copy on average over 216 counts (4% of their mean change with coverage), and 0.24 at worst, where no atom of the slab had moved by over 0.8 Å. Where one had, it was 0.037 eV a copy on average over 69 counts (11% of their mean change with coverage), and 0.23 at worst.", "In 54 random cases with no spin in the narrower cells, VASP's r²SCAN+rVV10 gave the changes in a copy's mean energy with coverage within 0.011 eV of this program's on average (2.4% of their mean size), and 0.05 eV at worst."], "search": "At each count the learned potential PET-MAD began 48 to 96 relaxations, of ordered and random arrangements and of changes to the lowest. Another learned potential also ranked the lowest, with short anneals. DFT relaxed up to 4 of each count, and a lower one may exist.", "reaction": "4 CH4(g) + 2 NH3(g) → Me-amd* + 6.5 H2(g)", "how_to_read": "A further copy's energy is the mean for those added since the row before. Structures have z from the clean slab's highest atom, and leave out H. Distances between copies leave out H.", "clean_face_in_rev-vdW-DF2": {"sides_Å": [[13.48, 0.0], [-6.74, 11.67]], "repeats_of_its_smallest_cell": 25, "work_function_eV": 5.42, "highest_atoms_Å": "Rh 0.00 0.00 -2.17; Rh -1.35 2.33 -2.17; Rh -2.70 4.67 -2.17; Rh -4.04 7.00 -2.17; Rh -5.39 9.34 -2.17; Rh 2.69 0.00 -2.17; Rh 1.35 2.33 -2.17; Rh 0.00 4.67 -2.17; Rh -1.35 7.00 -2.17; Rh -2.70 9.34 -2.17; Rh 5.39 0.00 -2.17; Rh 4.04 2.33 -2.17; Rh 2.69 4.67 -2.17; Rh 1.35 7.00 -2.17; Rh 0.00 9.34 -2.17; Rh 8.08 0.00 -2.17; Rh 6.74 2.33 -2.17; Rh 5.39 4.67 -2.17; Rh 4.04 7.00 -2.17; Rh 2.69 9.34 -2.17; Rh 10.78 0.00 -2.17; Rh 9.43 2.33 -2.17; Rh 8.08 4.67 -2.17; Rh 6.74 7.00 -2.17; Rh 5.39 9.34 -2.17; Rh 0.00 1.55 0.00; Rh -1.34 3.89 0.00; Rh -2.69 6.22 0.00; Rh -4.04 8.56 0.00; Rh -5.39 10.89 0.00; Rh 2.70 1.55 0.00; Rh 1.35 3.89 0.00; Rh 0.00 6.22 0.00; Rh -1.34 8.56 0.00; Rh -2.69 10.89 0.00; Rh 5.39 1.55 0.00; Rh 4.05 3.89 0.00; Rh 2.70 6.22 0.00; Rh 1.35 8.56 0.00; Rh 0.00 10.89 0.00; Rh 8.09 1.55 0.00; Rh 6.74 3.89 0.00; Rh 5.39 6.22 0.00; Rh 4.05 8.56 0.00; Rh 2.70 10.89 0.00; Rh 10.78 1.55 0.00; Rh 9.44 3.89 0.00; Rh 8.09 6.22 0.00; Rh 6.74 8.56 0.00; Rh 5.39 10.89 0.00"}, "layers": [{"copies": 1, "per_nm²": 0.6, "each_further_copy_eV": {"rev-vdW-DF2": 2.91, "r²SCAN+rVV10": 3.26, "optB88-vdW": 2.78, "RPBE": 5.08, "range": "2.30 eV, 66% of their mean size (0.48 eV without RPBE)", "signs": "agree"}, "in_rev-vdW-DF2": {"copies_by_their_bonds": {"N to 1 Rh (×2)": 1}, "bonds_to_the_slab_Å": {"N–Rh": "2.03"}, "mean_bader_charge_e": -0.21, "work_function_eV": 4.47, "largest_move_of_a_slab_atom_Å": 0.11, "structure_Å": "C 2.22 9.95 2.91; N 2.81 11.03 2.13; C 3.49 11.99 2.78; C 3.71 11.86 4.27; N 3.98 13.05 2.13; C 4.62 14.12 2.91"}}, {"copies": 2, "per_nm²": 1.3, "each_further_copy_eV": {"rev-vdW-DF2": 3.02, "r²SCAN+rVV10": 3.36, "optB88-vdW": 2.85, "RPBE": 5.3, "range": "2.45 eV, 67% of their mean size (0.51 eV without RPBE)", "signs": "agree"}, "mean_of_all_copies_eV": {"rev-vdW-DF2": 2.96, "r²SCAN+rVV10": 3.31, "optB88-vdW": 2.82, "RPBE": 5.19}, "in_rev-vdW-DF2": {"copies_by_their_bonds": {"N to 1 Rh (×2)": 2}, "bonds_to_the_slab_Å": {"N–Rh": "2.04"}, "to_the_nearest_other_copy_Å": "3.75", "mean_bader_charge_e": -0.27, "work_function_eV": 3.85, "largest_move_of_a_slab_atom_Å": 0.12, "structure_Å": "C 5.99 7.09 2.92; N 5.32 6.05 2.14; C 4.80 5.00 2.79; C 4.98 4.91 4.29; N 4.13 4.05 2.14; C 3.48 2.99 2.92; C 10.03 -1.66 2.91; N 9.37 -0.61 2.14; C 8.87 0.45 2.79; C 9.07 0.56 4.28; N 8.19 1.40 2.14; C 7.58 2.48 2.91"}}, {"copies": 3, "per_nm²": 1.9, "each_further_copy_eV": {"rev-vdW-DF2": 3.06, "r²SCAN+rVV10": 3.41, "optB88-vdW": 2.87, "RPBE": 5.4, "range": "2.53 eV, 69% of their mean size (0.54 eV without RPBE)", "signs": "agree"}, "mean_of_all_copies_eV": {"rev-vdW-DF2": 3.0, "r²SCAN+rVV10": 3.34, "optB88-vdW": 2.83, "RPBE": 5.26}, "in_rev-vdW-DF2": {"copies_by_their_bonds": {"N to 1 Rh (×2)": 3}, "bonds_to_the_slab_Å": {"N–Rh": "2.04 to 2.05"}, "to_the_nearest_other_copy_Å": "3.75 to 3.76", "mean_bader_charge_e": -0.31, "work_function_eV": 3.41, "largest_move_of_a_slab_atom_Å": 0.12, "structure_Å": "C 6.02 7.08 2.93; N 5.32 6.06 2.15; C 4.78 5.02 2.80; C 4.96 4.92 4.30; N 4.09 4.08 2.15; C 3.41 3.04 2.93; C 10.07 -1.63 2.92; N 9.38 -0.60 2.15; C 8.85 0.44 2.80; C 9.04 0.54 4.30; N 8.18 1.39 2.15; C 7.52 2.45 2.92; C -1.86 2.98 2.92; N -1.23 4.04 2.14; C -0.51 4.97 2.79; C -0.26 4.82 4.27; N -0.01 6.03 2.14; C 0.69 7.05 2.91"}}, {"copies": 4, "per_nm²": 2.5, "each_further_copy_eV": {"rev-vdW-DF2": 3.1, "r²SCAN+rVV10": 3.47, "optB88-vdW": 2.88, "RPBE": 5.53, "range": "2.65 eV, 71% of their mean size (0.59 eV without RPBE)", "signs": "agree"}, "mean_of_all_copies_eV": {"rev-vdW-DF2": 3.02, "r²SCAN+rVV10": 3.38, "optB88-vdW": 2.85, "RPBE": 5.33}, "in_rev-vdW-DF2": {"copies_by_their_bonds": {"N to 1 Rh (×2)": 4}, "bonds_to_the_slab_Å": {"N–Rh": "2.04 to 2.05"}, "to_the_nearest_other_copy_Å": "3.76 to 3.78", "mean_bader_charge_e": -0.34, "work_function_eV": 3.09, "largest_move_of_a_slab_atom_Å": 0.12, "structure_Å": "C -6.40 10.99 2.95; N -5.17 10.94 2.16; C -4.00 10.97 2.81; C -4.01 11.11 4.31; N -2.84 10.88 2.15; C -1.60 10.81 2.91; C 5.97 7.10 2.93; N 5.30 6.06 2.16; C 4.77 5.02 2.81; C 4.94 4.93 4.31; N 4.10 4.06 2.16; C 3.45 3.01 2.93; C 9.92 -1.69 2.95; N 9.33 -0.61 2.17; C 8.80 0.44 2.81; C 8.94 0.52 4.32; N 8.17 1.41 2.16; C 7.56 2.49 2.92; C -1.91 3.01 2.93; N -1.25 4.05 2.15; C -0.52 4.97 2.79; C -0.27 4.82 4.28; N -0.01 6.03 2.15; C 0.71 7.04 2.91"}}, {"copies": 5, "per_nm²": 3.2, "each_further_copy_eV": {"rev-vdW-DF2": 3.74, "r²SCAN+rVV10": 3.99, "optB88-vdW": 3.52, "RPBE": 7.12, "range": "3.60 eV, 78% of their mean size (0.47 eV without RPBE)", "signs": "agree"}, "mean_of_all_copies_eV": {"rev-vdW-DF2": 3.17, "r²SCAN+rVV10": 3.5, "optB88-vdW": 2.98, "RPBE": 5.69}, "in_rev-vdW-DF2": {"copies_by_their_bonds": {"N to 1 Rh (×2)": 5}, "bonds_to_the_slab_Å": {"N–Rh": "2.02 to 2.11"}, "to_the_nearest_other_copy_Å": "3.09 to 3.39", "mean_bader_charge_e": -0.36, "work_function_eV": 2.9, "largest_move_of_a_slab_atom_Å": 0.15, "structure_Å": "C -2.64 8.55 2.88; N -3.72 9.19 2.14; C -4.48 10.09 2.79; C -4.38 10.24 4.30; N -5.33 10.87 2.14; C -6.12 11.84 2.88; C 9.38 -1.81 3.00; N 9.11 -0.63 2.18; C 8.70 0.47 2.83; C 8.76 0.46 4.35; N 8.24 1.53 2.17; C 7.76 2.67 2.96; C -1.83 2.94 2.96; N -1.22 4.01 2.17; C -0.59 4.99 2.82; C -0.43 4.90 4.32; N -0.09 6.05 2.16; C 0.50 7.13 2.93; C 3.60 4.86 2.92; N 4.13 3.75 2.14; C 4.40 2.60 2.77; C 4.03 2.47 4.23; N 4.99 1.59 2.13; C 5.31 0.37 2.87; C 9.30 5.60 2.70; N 8.19 6.29 2.08; C 7.36 7.07 2.78; C 7.17 6.83 4.26; N 6.64 8.02 2.16; C 5.69 8.77 2.96"}}, {"copies": 6, "per_nm²": 3.8, "each_further_copy_eV": {"rev-vdW-DF2": 4.7, "r²SCAN+rVV10": 4.87, "optB88-vdW": 4.54, "RPBE": 8.82, "range": "4.28 eV, 75% of their mean size (0.33 eV without RPBE)", "signs": "agree"}, "mean_of_all_copies_eV": {"rev-vdW-DF2": 3.42, "r²SCAN+rVV10": 3.73, "optB88-vdW": 3.24, "RPBE": 6.21}, "in_rev-vdW-DF2": {"copies_by_their_bonds": {"N to 1 Rh (×2)": 6}, "bonds_to_the_slab_Å": {"N–Rh": "2.05 to 2.09"}, "to_the_nearest_other_copy_Å": "2.99 to 3.07", "mean_bader_charge_e": -0.37, "work_function_eV": 2.72, "largest_move_of_a_slab_atom_Å": 0.19, "structure_Å": "C 8.70 5.61 3.13; N 7.92 6.47 2.25; C 7.10 7.36 2.82; C 6.86 7.36 4.32; N 6.45 8.25 2.07; C 5.41 9.08 2.61; C 5.05 5.07 2.81; N 4.64 3.88 2.09; C 4.67 2.72 2.74; C 4.68 2.66 4.26; N 4.66 1.57 2.05; C 4.37 0.37 2.80; C 6.92 -1.97 2.95; N 7.17 -0.78 2.15; C 7.52 0.32 2.81; C 7.63 0.25 4.33; N 7.81 1.43 2.15; C 7.96 2.69 2.83; C 2.47 7.38 2.98; N 2.26 6.20 2.16; C 1.92 5.08 2.81; C 1.98 5.06 4.33; N 1.52 4.02 2.13; C 1.25 2.78 2.82; C 12.21 5.01 2.95; N 11.86 3.83 2.17; C 11.47 2.74 2.83; C 11.49 2.69 4.34; N 11.06 1.65 2.17; C 10.65 0.50 2.97; C -2.77 7.99 2.63; N -3.77 8.86 2.08; C -4.41 9.76 2.82; C -4.14 9.78 4.32; N -5.24 10.64 2.26; C -6.06 11.45 3.15"}}, {"copies": 7, "per_nm²": 4.5, "each_further_copy_eV": {"rev-vdW-DF2": 8.27, "r²SCAN+rVV10": 8.51, "optB88-vdW": 8.13, "RPBE": 11.98, "range": "3.85 eV, 42% of their mean size (0.38 eV without RPBE)", "signs": "agree"}, "mean_of_all_copies_eV": {"rev-vdW-DF2": 4.11, "r²SCAN+rVV10": 4.41, "optB88-vdW": 3.94, "RPBE": 7.03}, "in_rev-vdW-DF2": {"copies_by_their_bonds": {"N to 1 Rh (×2)": 5, "H to 1 Rh; N to 1 Rh": 1, "N to 1 Rh; N to 2 Rh": 1}, "bonds_to_the_slab_Å": {"H–Rh": "1.95", "N–Rh": "2.04 to 2.26"}, "to_the_nearest_other_copy_Å": "2.75 to 2.97", "mean_bader_charge_e": -0.39, "work_function_eV": 2.83, "largest_move_of_a_slab_atom_Å": 0.27, "structure_Å": "C 6.34 4.59 3.14; N 5.92 3.58 2.20; C 5.25 2.56 2.75; C 5.13 2.52 4.26; N 4.80 1.57 1.99; C 3.97 0.52 2.51; C 9.28 5.79 2.99; N 8.40 6.63 2.20; C 7.60 7.46 2.87; C 7.58 7.39 4.39; N 6.76 8.27 2.24; C 5.84 9.03 3.06; C -4.05 9.89 5.15; N -4.47 10.10 3.79; C -5.36 11.04 3.59; C -5.81 11.88 4.78; N -5.88 11.32 2.35; C -7.16 11.94 2.37; C 9.49 -1.90 2.96; N 9.61 -0.74 2.12; C 9.68 0.45 2.67; C 10.01 0.61 4.14; N 9.44 1.53 1.88; C 8.99 2.72 2.59; C 1.64 2.76 2.95; N 2.02 3.88 2.12; C 2.65 4.88 2.73; C 2.77 4.93 4.25; N 3.14 5.90 2.03; C 3.93 6.87 2.74; C 0.66 7.31 2.85; N 0.00 6.24 2.14; C -0.57 5.27 2.84; C -0.63 5.33 4.36; N -1.14 4.22 2.24; C -1.68 3.22 3.12; C 0.24 11.80 3.09; N -0.19 10.75 2.19; C -0.90 9.79 2.79; C -0.93 9.77 4.30; N -1.53 8.88 2.06; C -2.41 7.95 2.72"}}], "denser_layers": "The search stopped once further copies bound over 3.5 eV more weakly than a lone one on PET-MAD. Beyond 6 in the cell further copies bind over 3.5 eV more weakly than a lone one in rev-vdW-DF2, so those rows are forced packings. A real layer may saturate well before that.", "whether_the_methods_agree_on_further_copies": {"margin_eV": 0.05, "on_each_member's_sign": {"agree": 7, "disagree": 0}, "on_each_pair's_order": {"agree": 18, "disagree": 0, "too_close_to_tell": 3}}, "run_times": ["a search for a fragment's layers with the learned potential PET-MAD (220 atoms): 6,507 s on 16 vCPUs (AMD EPYC).", "anneals by molecular dynamics, and relaxations with a learned potential, and not DFT, 7 runs (115 to 205 atoms): 89 to 147 s each on one shared H100.", "relaxations with a learned potential, and not DFT, 7 runs (115 to 205 atoms): 2 to 4 s each on one shared H100.", "rev-vdW-DF2 relaxation of a slab in our DFT code, 28 runs (100 to 205 atoms): 59 to 1,059 s each on 16 vCPUs (AMD EPYC).", "rev-vdW-DF2 single point on a slab in our DFT code, with a search for lower electronic states, 8 runs (100 to 190 atoms): 37 to 1,723 s each on 16 vCPUs (AMD EPYC).", "r²SCAN+rVV10 single point on a slab in our DFT code, with a search for lower electronic states, 7 runs (100 to 190 atoms): 341 to 579 s each on 16 vCPUs (AMD EPYC).", "optB88-vdW single point on a slab in our DFT code, with a search for lower electronic states, 7 runs (100 to 190 atoms): 75 to 262 s each on 16 vCPUs (AMD EPYC).", "RPBE single point on a slab in our DFT code, with a search for lower electronic states, 7 runs (100 to 190 atoms): 57 to 175 s each on 16 vCPUs (AMD EPYC).", "rev-vdW-DF2 single point on a slab in our DFT code, with a search for lower electronic states (205 atoms): 457 s on 32 vCPUs (AMD EPYC).", "r²SCAN+rVV10 single point on a slab in our DFT code, with a search for lower electronic states (205 atoms): 223 s on 32 vCPUs (AMD EPYC).", "optB88-vdW single point on a slab in our DFT code, with a search for lower electronic states (205 atoms): 73 s on 32 vCPUs (AMD EPYC).", "RPBE single point on a slab in our DFT code, with a search for lower electronic states (205 atoms): 68 s on 32 vCPUs (Intel Xeon)."]}